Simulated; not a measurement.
{"formula": "YZnGa3", "space_group": "C2", "property": "Bader charges", "method": {"name": "r²SCAN, with Bader's analysis of the density", "program": "our DFT code", "known_error": "In our tests on over 100 crystals, our DFT code's and VASP's mean charges of an element differed by 0.01 e in the median, and by about 0.3 e at most, in perchlorates, where our DFT code's match a calculation with all the electrons."}, "notes": ["Sites are numbered by element in the order of the structure's list, and are given only where an element's atoms differ by 0.05 e or more.", "A Bader charge is not an oxidation state: in a salt it's usually smaller, and in an alloy it also counts how the atoms share the space.", "Our own script averages the atoms' charges, and gives any maximum of the density on a bond between two like atoms of a non-metal or metalloid to those atoms.", "Electrons between the atoms, as in an electride, count as an atom's unless the density has a maximum there."], "values": {"mean_charges_e": {"Y": 1.64, "Zn": -0.17, "Ga": -0.49}, "charges_of_unlike_sites_e": {"Ga1": -0.27, "Ga2": -0.6}, "mean_basin_volumes_Å3": {"Y": 17.1, "Zn": 16.6, "Ga": 19.5}}, "structure": {"cell": {"a": 5.894, "b": 5.914, "c": 5.973, "beta": 117.78}, "sites": [["Y", "2a", 0, 0, 0], ["Zn", "2b", 0, 0.7706, 0.5], ["Ga", "2b", 0, 0.2253, 0.5], ["Ga", "4c", 0.0902, 0.4992, 0.2277]], "relaxed_in": "r²SCAN", "starting_structure": "a calculated one from the Alexandria database"}, "ground_state": {"method": "r²SCAN", "program": "our DFT code", "energy_above_hull_meV_per_atom": 36, "magnetic_order": "none"}, "run_times": {"this_property": ["Our DFT code, r²SCAN single point with Bader charges (5 atoms, 1,125 k-points): 75 s on 4 vCPUs (Intel Xeon)."]}}